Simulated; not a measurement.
{"material": "TiGa₃ on AlGaN₂(10-10)", "family": "contacts to nitride semiconductors", "design": {"semiconductor": "AlGaN2", "face": "(10-10)", "contact": "TiGa3"}, "name": "TiGa₃ on AlGaN₂(10-10)", "semiconductor": "AlGaN2", "semiconductor_face": "(10-10)", "contact": "TiGa3", "contact_structure": "relaxed from COD 1533859", "contact_space_group": "I4/mmm", "spin": "none, so any magnetic order is left out", "terminating_element": null, "segregated_element": null, "method": "Periodic cells of alternating semiconductor and contact, each with two interfaces and its own orientation of the contact, which takes the strain. The learned potential PET-MAD chose each cell's endings and arrangement. Our DFT code then relaxed all but the semiconductor's middle in r²SCAN (PAW, 480 eV). A barrier joins r²SCAN's Fermi level to the bulk's HSE06 band edges through the electrostatic potential in that middle, with spin–orbit coupling in the valence edge. It is the named face's, and the interface energy is the mean of that face's and the opposite one's. The interface energy is against the bulk semiconductor and the strained contact, whose strain energy is the learned potential's, at the chemical potentials given, which are in the middle of any range that is left free, and against the pure element for any added atoms. That with no reservoir has each cell at the potentials that favour it least, of those that the two crystals allow with the difference between the two mixed elements held as given. A relaxation has settled once its forces are under 0.12 eV/Å and the next step promises under 0.03 eV, or once they are under 0.35 eV/Å and two steps have gained under 0.03 eV.", "check_against_measurements": {"summary": "This method failed its comparison with measurements on such contacts. Against published electron barriers of 13 contacts on GaN and AlN, it was 1.16 eV off (root mean square), though studies of n-type and p-type layers differ by more than that among themselves. Within one study, the difference between two contacts was 1.00 eV off, which is worse than the 0.42 eV of predicting none. AlGaN₂, BN, most compounds and interface energies are unchecked. That comparison came before the search was made to favour stoichiometric faces, and a rerun of most of its cases was still worse than predicting none. The calculated gaps of GaN and AlN are 3.15 and 5.61 eV, against a measured 3.43 (Liu et al., MRS Proceedings) and 6.02 (Physical Review B 82, 075208, 2010). So these values are this method's, and aren't known to be a real contact's.", "properties": {}}, "notes": ["with one cell, the barrier is that of the arrangement found, and another search could give a different one", "this face is nonpolar, but the ordered crystal's two sides differ, so the barrier is one side's, and is rough, as the potential's slope in the semiconductor's middle is followed in a straight line to the face", "every interface is clean and at 0 K; the search lets the outer 3 to 4 Å of each crystal mix, which for a reactive metal can take up most or all of the contact, as that may be only 11 Å thick", "the search is short and can miss the lowest arrangement, and the barriers have no image lowering or band bending", "the k-mesh is shifted to leave out the zone's centre, so states at a band's very edge aren't sampled; a negative barrier means that the Fermi level lies in the band, and its size is rough", "VASP supplied the band edges' small steps from the k-mesh to the true extrema, and the spin–orbit shift", "the two mixed elements' chemical potentials differ as the energies of formation of AlN and GaN do, or as nearly as the contact allows", "in choosing the cells, any more or less N than a stoichiometric face has was priced at whichever end of the semiconductor's range of chemical potentials favours it least", "AlGaN₂ is an ordered crystal, which stands for the alloy with equal parts"], "electron_barrier_eV": 1.29, "hole_barrier_eV": 2.89, "hse06_band_gap_eV": 4.18, "interface_energy_J_per_m2": 1.39, "interface_energy_with_no_reservoir_J_per_m2": 1.61, "values_are": "means over the cells", "cells_without_a_result": 0, "barrier_standard_error_eV": 0.27, "barrier_standard_error_is": "from the 0.27 eV by which such a contact's cells usually scatter", "chemical_potentials_against_the_elements_eV": {"Al": -2.22, "Ga": -0.27, "N": -1.02, "Ti": -0.8}, "cells": [{"contact_face": "(110)", "contact_strains_percent": [4.9, -1.3], "area_angstrom2": 48.1, "formula": "Al27Ga61N57Ti12", "electron_barrier_eV": 1.29, "hole_barrier_eV": 2.89, "interface_energy_J_per_m2": 1.39, "rough_electron_barrier_at_the_opposite_face_eV": 1.55, "k_mesh": [6, 4, 1], "largest_force_eV_per_angstrom": 0.076, "relaxation_settled": true, "thickest_mixed_layer_angstrom": 0.1, "contact_atoms": 44, "contact_atoms_over_3.6_angstrom_from_the_semiconductors": 29, "structure_from_the_learned_potential": {"lattice_angstrom": [[0.0, 5.098, 0.0], [-9.436, 0.0, 0.0], [1.172, -2.288, 41.058]], "species": ["Ga", "Ti", "Ga", "Ti", "Ga", "Ga", "Ga", "Ga", "Ga", "Ti", "Ga", "Ti", "Ga", "Ga", "Ga", "N", "N", "N", "N", "N", "N", "Al", "Al", "Al", "Ga", "N", "Ga", "N", "N", "Ga", "N", "Al", "N", "Al", "Al", "N", "N", "N", "N", "Ga", "Ga", "Ga", "Al", "N", "Al", "N", "Al", "N", "Ga", "N", "Ga", "N", "Ga", "N", "Al", "N", "Al", "N", "Al", "N", "Ga", "N", "Ga", "N", "Ga", "N", "Al", "N", "Al", "N", "Al", "N", "Ga", "N", "Ga", "N", "Ga", "N", "Al", "N", "Al", "N", "Al", "N", "Ga", "N", "Ga", "N", "Ga", "N", "Al", "N", "Al", "N", "Al", "N", "Ga", "N", "Ga", "N", "Ga", "N", "Al", "Al", "Al", "N", "N", "N", "N", "N", "N", "Ga", "Ga", "Ga", "Al", "Al", "Al", "N", "N", "N", "N", "N", "N", "Ga", "Ti", "Ga", "Ga", "Ga", "Ti", "Ga", "Ga", "Ga", "Ga", "Ti", "Ti", "Ga", "Ga", "Ga", "Ga", "Ga", "Ga", "Ga", "Ga", "Ti", "Ti", "Ga", "Ga", "Ga", "Ga", "Ga", "Ga", "Ti", "Ti", "Ga", "Ga", "Ga", "Ga"], "cartesian_positions_angstrom": [[-3.364, 3.524, -17.351], [-5.802, 2.21, -17.336], [-8.272, 1.206, -17.088], [-1.125, 4.968, -17.124], [-3.456, 0.979, -16.315], [-6.053, 4.772, -16.262], [-1.139, 2.537, -15.915], [-7.98, 3.277, -15.391], [-4.609, 3.103, -14.987], [-7.904, 0.687, -14.312], [-1.557, 5.049, -14.374], [-4.734, 0.577, -14.045], [-6.42, 2.734, -13.22], [-2.867, 2.589, -13.208], [-0.225, 2.544, -13.195], [-9.419, 0.545, -13.153], [-3.059, 0.571, -13.104], [-6.398, 0.66, -13.064], [-6.309, 3.234, -11.37], [-3.128, 3.202, -11.377], [-9.435, 3.196, -11.384], [-9.434, 5.085, -11.333], [-3.117, 5.087, -11.307], [-6.316, 5.119, -11.278], [-4.712, 2.542, -10.477], [-4.713, 0.58, -10.447], [-7.876, 2.535, -10.442], [-1.556, 0.57, -10.424], [-7.884, 0.579, -10.416], [-1.569, 2.53, -10.423], [-4.719, 3.205, -8.661], [-4.715, 5.101, -8.612], [-7.868, 3.207, -8.64], [-1.567, 5.099, -8.599], [-7.87, 5.101, -8.595], [-1.57, 3.205, -8.63], [-3.146, 0.58, -7.72], [-6.289, 0.58, -7.722], [-9.437, 0.581, -7.706], [-6.288, 2.545, -7.722], [-3.151, 2.544, -7.718], [-9.435, 2.542, -7.706], [-6.289, 0.009, -5.893], [-6.29, 3.212, -5.914], [-3.145, 0.009, -5.893], [-3.147, 3.212, -5.912], [-9.436, 0.008, -5.886], [-9.436, 3.213, -5.905], [-7.864, 2.55, -4.994], [-7.864, 0.584, -4.994], [-4.718, 2.55, -4.994], [-4.718, 0.584, -4.994], [-1.573, 2.55, -4.994], [-1.573, 0.584, -4.994], [-4.718, 0.012, -3.178], [-4.718, 3.217, -3.178], [-1.573, 0.012, -3.178], [-1.573, 3.217, -3.178], [-7.864, 0.012, -3.178], [-7.864, 3.217, -3.178], [-6.291, 2.55, -2.27], [-6.291, 0.584, -2.27], [-3.145, 2.55, -2.27], [-3.145, 0.584, -2.27], [-9.436, 2.55, -2.27], [-9.436, 0.584, -2.27], [-3.145, 0.012, -0.454], [-3.145, 3.217, -0.454], [-9.436, 0.012, -0.454], [-9.436, 3.217, -0.454], [-6.291, 0.012, -0.454], [-6.291, 3.217, -0.454], [-4.718, 2.55, 0.454], [-4.718, 0.584, 0.454], [-1.573, 2.55, 0.454], [-1.573, 0.584, 0.454], [-7.864, 2.55, 0.454], [-7.864, 0.584, 0.454], [-1.573, 0.012, 2.27], [-1.573, 3.217, 2.27], [-7.864, 0.012, 2.27], [-7.864, 3.217, 2.27], [-4.718, 0.012, 2.27], [-4.718, 3.217, 2.27], [-3.145, 2.55, 3.178], [-3.145, 0.584, 3.178], [-9.436, 2.55, 3.178], [-9.436, 0.584, 3.178], [-6.291, 2.55, 3.178], [-6.291, 0.584, 3.178], [-9.436, 0.012, 4.994], [-9.436, 3.217, 4.994], [-6.291, 0.012, 4.994], [-6.291, 3.217, 4.994], [-3.145, 0.012, 4.994], [-3.145, 3.217, 4.994], [-1.572, 2.553, 5.897], [-1.572, 0.587, 5.907], [-7.865, 2.552, 5.888], [-7.866, 0.588, 5.908], [-4.716, 2.549, 5.886], [-4.718, 0.587, 5.898], [-4.711, 5.104, 7.687], [-7.872, 5.109, 7.7], [-1.574, 5.112, 7.703], [-4.717, 3.213, 7.728], [-7.865, 3.217, 7.735], [-1.568, 3.218, 7.748], [-3.15, 0.589, 8.604], [-6.285, 0.579, 8.595], [-0.006, 0.589, 8.628], [-6.284, 2.536, 8.591], [-9.432, 2.551, 8.624], [-3.148, 2.548, 8.631], [-6.284, 5.127, 10.376], [-3.144, 5.125, 10.388], [-0.019, 5.155, 10.436], [-3.16, 3.236, 10.468], [-6.298, 3.206, 10.469], [-9.381, 3.241, 10.517], [-7.854, 0.681, 11.219], [-1.594, 0.665, 11.266], [-4.725, 0.601, 11.282], [-1.59, 2.644, 11.449], [-7.818, 2.604, 11.469], [-4.682, 2.612, 11.496], [-7.502, 4.818, 13.048], [-2.017, 0.344, 13.141], [-4.806, 0.236, 13.21], [-1.948, 3.054, 13.965], [-4.646, 2.77, 14.187], [-6.896, 1.56, 14.6], [0.034, 0.002, 14.624], [-7.037, 3.89, 15.857], [-2.287, 1.198, 15.722], [0.063, 2.576, 15.725], [-4.628, 5.028, 15.819], [-7.016, 1.29, 17.182], [-2.282, 3.79, 16.919], [-9.38, 5.103, 17.178], [-4.644, 2.54, 17.082], [-2.286, 1.28, 18.38], [-7.023, 3.813, 18.523], [-9.379, 2.553, 18.5], [-4.665, 5.107, 18.462], [-9.379, 5.117, 19.79], [-4.664, 2.546, 19.697], [-2.298, 3.829, 19.645], [-7.026, 1.28, 19.878], [-4.659, 5.078, 21.094], [-9.402, 2.58, 21.194], [-2.314, 1.289, 21.008], [-7.033, 3.828, 21.217], [-2.306, 3.856, 22.234], [-7.022, 1.333, 22.535], [-4.613, 2.496, 22.329], [-9.353, 5.139, 22.454]]}, "structure_relaxed_in_r2scan": {"lattice_angstrom": [[0.0, 5.098, 0.0], [-9.436, 0.0, 0.0], [1.079, -2.311, 41.022]], "species": ["Ga", "Ti", "Ga", "Ti", "Ga", "Ga", "Ga", "Ga", "Ga", "Ti", "Ga", "Ti", "Ga", "Ga", "Ga", "N", "N", "N", "N", "N", "N", "Al", "Al", "Al", "Ga", "N", "Ga", "N", "N", "Ga", "N", "Al", "N", "Al", "Al", "N", "N", "N", "N", "Ga", "Ga", "Ga", "Al", "N", "Al", "N", "Al", "N", "Ga", "N", "Ga", "N", "Ga", "N", "Al", "N", "Al", "N", "Al", "N", "Ga", "N", "Ga", "N", "Ga", "N", "Al", "N", "Al", "N", "Al", "N", "Ga", "N", "Ga", "N", "Ga", "N", "Al", "N", "Al", "N", "Al", "N", "Ga", "N", "Ga", "N", "Ga", "N", "Al", "N", "Al", "N", "Al", "N", "Ga", "N", "Ga", "N", "Ga", "N", "Al", "Al", "Al", "N", "N", "N", "N", "N", "N", "Ga", "Ga", "Ga", "Al", "Al", "Al", "N", "N", "N", "N", "N", "N", "Ga", "Ti", "Ga", "Ga", "Ga", "Ti", "Ga", "Ga", "Ga", "Ga", "Ti", "Ti", "Ga", "Ga", "Ga", "Ga", "Ga", "Ga", "Ga", "Ga", "Ti", "Ti", "Ga", "Ga", "Ga", "Ga", "Ga", "Ga", "Ti", "Ti", "Ga", "Ga", "Ga", "Ga"], "cartesian_positions_angstrom": [[-3.348, 3.567, -17.303], [-5.767, 2.26, -17.253], [-8.214, 1.166, -17.105], [-1.113, 5.008, -17.103], [-3.445, 1.062, -16.278], [-5.989, 4.817, -16.21], [-1.0, 2.562, -15.979], [-7.984, 3.361, -15.39], [-4.576, 3.18, -14.887], [-7.936, 0.753, -14.323], [-1.565, 5.085, -14.372], [-4.734, 0.654, -14.022], [-6.416, 2.76, -13.24], [-2.847, 2.608, -13.211], [-0.255, 2.559, -13.235], [-9.424, 0.543, -13.132], [-3.046, 0.585, -13.078], [-6.406, 0.702, -13.05], [-6.318, 3.248, -11.361], [-3.133, 3.207, -11.352], [-9.443, 3.196, -11.385], [-9.438, 5.086, -11.341], [-3.122, 5.091, -11.308], [-6.325, 5.131, -11.3], [-4.724, 2.55, -10.491], [-4.721, 0.589, -10.437], [-7.881, 2.541, -10.463], [-1.558, 0.575, -10.406], [-7.89, 0.588, -10.405], [-1.57, 2.532, -10.434], [-4.723, 3.208, -8.65], [-4.721, 5.105, -8.626], [-7.872, 3.208, -8.633], [-1.569, 5.1, -8.607], [-7.873, 5.103, -8.608], [-1.57, 3.206, -8.618], [-3.15, 0.581, -7.713], [-6.293, 0.583, -7.714], [-9.438, 0.582, -7.697], [-6.292, 2.547, -7.732], [-3.154, 2.545, -7.728], [-9.435, 2.542, -7.714], [-6.29, 0.008, -5.903], [-6.291, 3.21, -5.906], [-3.147, 0.008, -5.902], [-3.147, 3.21, -5.904], [-9.436, 0.007, -5.894], [-9.436, 3.211, -5.896], [-7.864, 2.55, -4.994], [-7.864, 0.584, -4.994], [-4.718, 2.55, -4.994], [-4.718, 0.584, -4.994], [-1.573, 2.55, -4.994], [-1.573, 0.584, -4.994], [-4.718, 0.012, -3.178], [-4.718, 3.217, -3.178], [-1.573, 0.012, -3.178], [-1.573, 3.217, -3.178], [-7.864, 0.012, -3.178], [-7.864, 3.217, -3.178], [-6.291, 2.55, -2.27], [-6.291, 0.584, -2.27], [-3.145, 2.55, -2.27], [-3.145, 0.584, -2.27], [-9.436, 2.55, -2.27], [-9.436, 0.584, -2.27], [-3.145, 0.012, -0.454], [-3.145, 3.217, -0.454], [-9.436, 0.012, -0.454], [-9.436, 3.217, -0.454], [-6.291, 0.012, -0.454], [-6.291, 3.217, -0.454], [-4.718, 2.55, 0.454], [-4.718, 0.584, 0.454], [-1.573, 2.55, 0.454], [-1.573, 0.584, 0.454], [-7.864, 2.55, 0.454], [-7.864, 0.584, 0.454], [-1.573, 0.012, 2.27], [-1.573, 3.217, 2.27], [-7.864, 0.012, 2.27], [-7.864, 3.217, 2.27], [-4.718, 0.012, 2.27], [-4.718, 3.217, 2.27], [-3.145, 2.55, 3.178], [-3.145, 0.584, 3.178], [-9.436, 2.55, 3.178], [-9.436, 0.584, 3.178], [-6.291, 2.55, 3.178], [-6.291, 0.584, 3.178], [-9.436, 0.012, 4.994], [-9.436, 3.217, 4.994], [-6.291, 0.012, 4.994], [-6.291, 3.217, 4.994], [-3.145, 0.012, 4.994], [-3.145, 3.217, 4.994], [-1.572, 2.551, 5.913], [-1.571, 0.586, 5.898], [-7.864, 2.549, 5.903], [-7.865, 0.586, 5.896], [-4.716, 2.547, 5.901], [-4.717, 0.586, 5.888], [-4.709, 5.1, 7.697], [-7.866, 5.102, 7.709], [-1.57, 5.108, 7.713], [-4.713, 3.206, 7.718], [-7.862, 3.206, 7.726], [-1.566, 3.21, 7.74], [-3.145, 0.587, 8.59], [-6.283, 0.572, 8.584], [0.002, 0.582, 8.615], [-6.28, 2.526, 8.615], [-9.43, 2.54, 8.645], [-3.149, 2.544, 8.658], [-6.269, 5.115, 10.393], [-3.135, 5.127, 10.404], [-0.006, 5.143, 10.448], [-3.157, 3.237, 10.461], [-6.287, 3.203, 10.446], [-9.382, 3.232, 10.495], [-7.84, 0.668, 11.219], [-1.577, 0.668, 11.24], [-4.713, 0.614, 11.252], [-1.583, 2.645, 11.462], [-7.817, 2.574, 11.43], [-4.689, 2.642, 11.544], [-7.463, 4.73, 13.042], [-1.995, 0.422, 13.167], [-4.751, 0.259, 13.169], [-2.038, 3.114, 13.924], [-4.71, 2.82, 14.162], [-6.924, 1.572, 14.553], [0.039, 0.01, 14.625], [-7.026, 3.978, 15.777], [-2.277, 1.294, 15.764], [0.102, 2.591, 15.686], [-4.636, 5.174, 15.797], [-7.05, 1.357, 17.136], [-2.274, 3.843, 16.866], [-9.407, 5.154, 17.172], [-4.635, 2.611, 17.061], [-2.298, 1.297, 18.41], [-7.044, 3.88, 18.471], [-9.392, 2.595, 18.464], [-4.685, 5.154, 18.443], [-9.403, 5.163, 19.772], [-4.696, 2.591, 19.681], [-2.326, 3.86, 19.626], [-7.042, 1.324, 19.846], [-4.687, 5.126, 21.092], [-9.411, 2.615, 21.155], [-2.319, 1.335, 21.052], [-7.054, 3.865, 21.169], [-2.317, 3.905, 22.221], [-7.045, 1.335, 22.524], [-4.631, 2.548, 22.336], [-9.397, 5.169, 22.416]]}}], "notes_on_the_results": {"notes": ["the search could add or remove atoms at the chemical potentials given, as if from a reservoir, and the interface energy includes what that gained; had the two crystals been their only source, with pure elements left over or the alloy's proportions shifted, the same cells would give 1.61 J/m², or less if those elements reacted in turn"]}, "run_times": ["structure search with the learned potential PET-MAD (157 atoms): 660 s on 16 vCPUs (AMD EPYC).", "r²SCAN relaxation in our DFT code (157 atoms): 558 s on 16 vCPUs (Intel Xeon).", "r²SCAN single point in our DFT code (157 atoms): 1,057 s on 16 vCPUs (AMD EPYC)."]}